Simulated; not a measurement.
{"formula": "Ba2BiTaO6", "space_group": "Fm-3m", "property": "band gap under pressure", "method": {"name": "r²SCAN, from cells of slightly less and more volume with the shape and atoms relaxed, at 0 K", "program": "dft", "known_error": "In our tests of r²SCAN on nine mostly stiff crystals without moments, the gap's dE/d ln V was on average 1.0 eV from the measured one and its dE/dP 7 meV per GPa, though a soft crystal's error per GPa can be many times that."}, "notes": ["The slopes leave out spin–orbit coupling, which can change them.", "The remaining notes are on the crystal's structure and ground state.", "A real form can lie above another if it is made at high pressure or temperature. DFT can also misrank two forms, as r²SCAN puts rutile above anatase, and hcp Co above bcc.", "With spin–orbit coupling a gap in r²SCAN is usually too narrow, so it needn't be nearer the real one than the gap without."], "caution": "The crystal's structure or ground state is in some doubt; see the notes after the results.", "values": {"gap_slope_with_pressure_meV_per_GPa": -22.7, "gap_slope_with_log_volume_eV": 3.2, "least_direct_gap_slope_with_log_volume_eV": 3.2, "hydrostatic_bulk_modulus_GPa": 141}, "structure": {"cell": {"a": 8.605}, "sites": [["Ba", "8c", 0.25, 0.25, 0.25], ["Bi", "4a", 0, 0, 0], ["Ta", "4b", 0.5, 0.5, 0.5], ["O", "24e", 0.2692, 0, 0]], "relaxed_in": "r²SCAN", "starting_structure": "a calculated one from the Materials Project"}, "ground_state": {"method": "r²SCAN", "program": "dft", "energy_above_hull_meV_per_atom": 25, "band_gap_eV": 3.0, "band_gap_with_spin_orbit_eV": 2.31, "magnetic_order": "none"}, "notes_on_the_results": {"notes": ["With 2% less and more volume (steps of 0.02 in ln V), and the shape and atoms relaxed, the pressure changes by +2.95 and −2.68 GPa, which is a bulk modulus of 141 GPa.", "The r²SCAN gap changes by −69 meV when squeezed and by +59 meV when stretched, so dE/d ln V is 3.20 eV and dE/dP is −22.7 meV per GPa.", "The gap stays direct, so the least direct gap has nearly the same slope.", "The remaining notes are on the crystal's structure and ground state.", "Another structure of this formula, one from the Materials Project in space group C2/m, lies 15 meV per atom below the crystal.", "Without spin–orbit coupling, a wide gap in r²SCAN of an oxide of Bi is typically within about 10% of the measured edge of absorption."]}, "run_times": {"this_property": ["r²SCAN relaxation in a fixed cell, 3 runs (10 atoms, 6×6×6 k-mesh): from 8 s (1 step) to 12 s (3 steps) on 4 vCPUs (AMD EPYC), summing to 32 s.", "r²SCAN single point with band energies, 3 runs (10 atoms, 4×4×4 k-mesh, bands at 22 k-points): 12 to 13 s each on 4 vCPUs (AMD EPYC), summing to 37 s.", "Together these used 4.6 vCPU-minutes."]}}